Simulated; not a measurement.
{"formula": "Ba3Y2WO9", "space_group": "Immm", "property": "relaxed structure and formation energy", "method": {"name": "r²SCAN", "program": "dft", "known_error": "On oxides and halides in our tests, it missed measured formation enthalpies by 0.07 eV per atom and volumes by 1% on average. Its competing phases and elements may have used any of our builds. Put on one zero, their energies agreed within 0.13 meV per atom in nine of ten, but about one magnetic run in fifty ended in another state."}, "notes": ["A learned potential took the relaxation's first steps, and DFT finished it. No distortion of lower symmetry was looked for, except any that an order of spins or orbitals brings, so the crystal may be unstable against one.", "The values with spin–orbit coupling rest on a further run, with no atom moved. All the others leave it out.", "The hull is built from a list of measured and predicted phases of these elements, in the same method. Most of those were relaxed by a learned potential and then loosely by DFT, which in a few left the potential's cell as it was.", "In our tests the cohesive energies of 22 transition metals missed by 0.4 eV per atom on average, and a compound carries its elements' errors in proportion.", "A label such as Ba1 counts that element's sites, in the structure's order.", "The formation energy is relative to bcc Ba, hcp Y (ferromagnetic in r²SCAN, unlike the real metal; the moments lower that metal by about 40 meV per Y atom), bcc W and O₂ molecules.", "The relaxed crystal is itself among the listed phases, one from the Materials Project.", "The gap in r²SCAN is typically 20 to 30% too narrow, by our tests."], "values": {"formation_energy_eV_per_atom": -3.253, "energy_above_hull_meV_per_atom": 13, "cohesive_energy_eV_per_atom": 6.45, "band_gap_eV": 2.42, "gap_is_direct": false, "least_direct_gap_eV": 2.44, "density_g_per_cm3": 6.54, "volume_Å3_per_atom": 15.54, "magnetic_order": "none", "formation_energy_with_spin_orbit_eV_per_atom": -3.249, "band_gap_with_spin_orbit_eV": 2.38, "least_direct_gap_with_spin_orbit_eV": 2.38, "dimensions_of_bonding": 3, "is_polar": false, "nearest_neighbours_Å": {"W–O": 1.93, "Y–O": 2.11, "Ba–O": 2.86}, "neighbours": {"Ba1": "12 O at 3.00 to 3.09 Å [BaO₁₂ cuboctahedron]", "Ba2": "12 O at 2.86 to 3.09 Å [BaO₁₂ cuboctahedron]", "Y1": "6 O (2 at 2.17 and 4 at 2.22 Å) [YO₆ octahedron, angles 86 to 94°]", "Y2 and Y3": "6 O at 2.11 to 2.33 Å [YO₆ octahedron, uneven bonds]", "W": "6 O (4 at 1.93 and 2 at 1.94 Å) [WO₆ octahedron]", "O1 and O3": "2 Y at 2.11 to 2.22 Å (178 to 180° apart) and 4 Ba at 2.86 to 3.02 Å", "O2, O4 and O5": "1 W at 1.93 to 1.94 Å, 1 Y at 2.29 to 2.33 Å and 4 Ba at 3.03 to 3.09 Å"}, "shortest_distances_of_other_pairs_Å": {"Ba–Y": 3.57, "Ba–W": 3.74}, "lowest_mixture_of_other_formulas": [{"formula": "Ba6Y2W3O18", "space_group": "R-3m", "share_of_atoms": 0.483, "formation_energy_eV_per_atom": -3.132, "structure_is_by_analogy": true}, {"formula": "BaY2O4", "space_group": "Pnma", "share_of_atoms": 0.35, "formation_energy_eV_per_atom": -3.585, "structure_is_from": "the Materials Project"}, {"formula": "Ba3WO6", "space_group": "P1", "share_of_atoms": 0.167, "formation_energy_eV_per_atom": -2.94, "structure_is_by_analogy": true}], "energy_above_that_mixture_meV_per_atom": 6}, "structure": {"cell": {"a": 6.032, "b": 8.546, "c": 18.089}, "sites": [["Ba", "4g", 0, 0.2364, 0], ["Ba", "8l", 0, 0.2596, 0.3387], ["Y", "2b", 0, 0.5, 0.5], ["Y", "2c", 0.5, 0.5, 0], ["Y", "4i", 0, 0, 0.172], ["W", "4j", 0.5, 0, 0.3348], ["O", "4h", 0, 0.2464, 0.5], ["O", "8l", 0, 0.2731, 0.1695], ["O", "8m", 0.2497, 0, 0.0897], ["O", "8m", 0.2705, 0, 0.2608], ["O", "8m", 0.2749, 0, 0.4106]], "relaxed_in": "r²SCAN", "before_relaxation": {"source": "a calculated one from the Materials Project", "space_group": "Immm", "cell": {"a": 6.044, "b": 8.561, "c": 18.131}, "sites": [["Ba", "4g", 0, 0.2359, 0], ["Ba", "8l", 0, 0.259, 0.3384], ["Y", "2b", 0, 0.5, 0.5], ["Y", "2c", 0.5, 0.5, 0], ["Y", "4i", 0, 0, 0.1717], ["W", "4j", 0.5, 0, 0.3347], ["O", "4h", 0, 0.2462, 0.5], ["O", "8l", 0, 0.2727, 0.1697], ["O", "8m", 0.2492, 0, 0.0894], ["O", "8m", 0.2701, 0, 0.2605], ["O", "8m", 0.2744, 0, 0.4105]]}}, "notes_on_the_results": {"notes": ["Through its 12 O, Ba1 shares faces with 6 Ba, 6 Y and 2 W, and corners with 12 Ba. Through its 12 O, Ba2 shares faces with 6 Ba, 5 Y and 3 W, and corners with 12 Ba. Through its 6 O, Y1 shares faces with 8 Ba, and corners with 6 Y (Y–O–Y 178 to 180°). Through their 6 O, Y2 and Y3 each share faces with 8 Ba, and corners with 2 Y (Y–O–Y 178 to 180°) and 4 W. Through its 6 O, W shares faces with 8 Ba, and corners with 6 Y.", "The crystal lies 13 meV per atom above another structure of this formula, one built by analogy with a form of Ba₃Lu₂MoO₉, in space group P-3m1. That structure has a formation energy of −3.266 eV per atom and 15.5 Å³ per atom, and is listed with 15 atoms in its primitive cell. On its own mesh of k-points, that structure's gap is 2.9 eV in r²SCAN.", "No moments survive from a start with parallel spins.", "The band gap is indirect, from a point near k = (0.36, 0, 1) to the zone-boundary point k = (0, 0, 1). The least direct gap lies at the zone-boundary point k = (0, 0, 1). Here k is in the reciprocal axes of the conventional cell."]}, "run_times": {"relaxation_and_ground_state": ["The learned potential PET-MAD, first guess at the structure, which DFT may not use (30 atoms): 11 s on 4 vCPUs (AMD EPYC).", "r²SCAN single point (30 atoms, 24 k-points, spin-polarised): 39 s on 4 vCPUs (Intel Xeon).", "r²SCAN single point (30 atoms, 72 k-points): 27 s on 16 vCPUs (Intel Xeon).", "r²SCAN relaxation (30 atoms, 24 k-points, 8 steps): 51 s on 16 vCPUs (Intel Xeon).", "r²SCAN single point with band energies, 2 runs (30 atoms, 24 k-points): 19 s (bands at 44 k-points) and 23 s (bands at 64 k-points) on 16 vCPUs (AMD EPYC).", "r²SCAN single point (30 atoms, 16 k-points): 14 s on 4 vCPUs (AMD EPYC).", "r²SCAN+SOC single point with band energies (30 atoms, 16 k-points, bands at 9 k-points): 19 s on 16 vCPUs (AMD EPYC).", "Together these used 41 vCPU-minutes."]}}